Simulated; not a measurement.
{"formula": "Ir2Al8Ge", "space_group": "C2/m", "property": "Mössbauer parameters", "of": {"nucleus": "193Ir"}, "method": {"name": "r²SCAN", "program": "dft", "known_error": "These runs use's own PAW data, which differ from the ground state's."}, "notes": ["Spin–orbit coupling is left out, which can move the gradients at and beside Ir. In our tests it moved some heavy elements' by next to nothing, and Bi's in Bi₂Se₃ by over half."], "values": {"sites": {"Ir": {"isomer_shift_mm_per_s": 0.49, "quadrupole_splitting_mm_per_s": -1.22, "Vzz_1e21_V_per_m2": -7.63, "asymmetry": 0.47, "Vzz_axis": "along b"}}}, "structure": {"cell": {"a": 6.921, "b": 14.267, "c": 4.696, "beta": 132.55}, "sites": [["Ir", "4g", 0, 0.3431, 0], ["Al", "4h", 0, 0.1027, 0.5], ["Al", "4i", 0.4462, 0, 0.6971], ["Al", "8j", 0.2473, 0.3139, 0.7501], ["Ge", "2a", 0, 0, 0]], "relaxed_in": "r²SCAN", "starting_structure": "a calculated one from the Alexandria database"}, "ground_state": {"method": "r²SCAN", "program": "dft", "energy_above_hull_meV_per_atom": 72, "magnetic_order": "none"}, "notes_on_the_results": {"notes": ["The parameters are for atoms at rest. Velocities are for the γ ray of 73 keV. The splitting has the sign of eQVzz, for the ground level's tabulated quadrupole moment Q of +751 mb (Stone, IAEA, INDC(NDS)-0833, 2021).", "By Löwdin's projections in the DFT code, Ir's d orbitals hold 8.15 electrons, and dxy + dx²−y² − (dxz + dyz)/2 − dz² is −0.02, with z along the axis of Vzz. These counts move charge from anions to cations, so they compare only between sites with like neighbours, and to about 0.03 electron. A positive imbalance makes Vzz more positive, but uneven p orbitals, which aren't counted, often outweigh it.", "The isomer shift is against Ir metal, from the density at the nucleus by a straight line that is fitted to the measured shifts of 7 sites. So few sites make the known error itself unsure, and five of them are complex ions, which we calculated in salts of our own choice."]}, "run_times": {"this_property": ["r²SCAN single point with electric field gradients (11 atoms, 1,080 k-points): 2.3 min on 4 vCPUs (Intel Xeon).", "r²SCAN single point with electric field gradients on a coarser k-mesh as a check (11 atoms, 540 k-points): 57 s on 4 vCPUs (Intel Xeon).", "r²SCAN single point (11 atoms, 540 k-points): 11 s on 16 vCPUs (AMD EPYC).", "Together these used 16 vCPU-minutes."]}}